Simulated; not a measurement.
{"formula": "C9H14O3", "space_group": "P-1", "property": "band gap", "method": {"name": "HSE06, without phonons or spin–orbit coupling, but for the values that name the coupling", "program": "dft", "known_error": "In our tests on crystals of molecules or rare-gas atoms, HSE06's gap was 2 to 4.6 eV narrower than our G₀W₀'s and 3.8 narrower than one measured band gap, though 0.3 above one edge of absorption."}, "notes": ["HSE06's band edges were sought on its k-mesh, at points where the ground state's bands lie at or near their edges, and where its own levels pointed to a narrower gap. So a place that symmetry doesn't fix is usually taken from those bands, and is only rough.", "Coordinates of k are in the reciprocal axes of the conventional cell."], "structure": {"cell": {"a": 5.824, "b": 5.931, "c": 13.569, "alpha": 91.65, "beta": 90.95, "gamma": 116.86}, "sites": [["C", "2i", 0.0131, 0.2662, 0.1293], ["C", "2i", 0.0545, 0.3033, 0.4127], ["C", "2i", 0.0708, 0.7665, 0.7664], ["C", "2i", 0.1391, 0.2648, 0.3101], ["C", "2i", 0.1807, 0.0268, 0.3068], ["C", "2i", 0.1931, 0.8457, 0.9487], ["C", "2i", 0.2636, 0.3949, 0.1075], ["C", "2i", 0.3902, 0.4977, 0.2888], ["C", "2i", 0.4668, 0.5098, 0.1825], ["H", "2i", 0.0269, 0.4746, 0.414], ["H", "2i", -0.0032, 0.86, 0.3159], ["H", "2i", 0.1189, 0.7978, 0.0225], ["H", "2i", 0.1394, 0.6244, 0.7508], ["H", "2i", 0.2038, 0.3305, 0.4683], ["H", "2i", 0.238, 0.9515, 0.7612], ["H", "2i", 0.2516, 0.0038, 0.2349], ["H", "2i", 0.2774, 0.9856, 0.4431], ["H", "2i", 0.2889, 0.0514, 0.9431], ["H", "2i", 0.3391, 0.7805, 0.9365], ["H", "2i", 0.3178, 0.4168, 0.0309], ["H", "2i", 0.3239, 0.9141, 0.5953], ["H", "2i", 0.3704, 0.6702, 0.3061], ["H", "2i", 0.451, 0.4917, 0.6639], ["O", "2i", 0.1737, 0.9096, 0.5596], ["O", "2i", 0.3046, 0.3789, 0.8391], ["O", "2i", 0.3646, 0.0391, 0.3802]], "relaxed_in": "r²SCAN+rVV10", "starting_structure": "a measured one from the Crystallography Open Database"}, "values": {"band_gap_eV": 4.5, "gap_type": "indirect", "valence_top_at": "near k = (−0.42, 0.55, 0.36)", "conduction_bottom_at": "zone-boundary point k = (0.5, 0, 0)", "least_direct_gap_eV": 4.55, "least_direct_gap_at": "near k = (0.57, −0.23, 0.24)", "band_gap_with_spin_orbit_eV": 4.5}, "ground_state": {"method": "r²SCAN+rVV10", "program": "dft", "energy_above_hull_meV_per_atom": 151, "band_gap_eV": 3.24, "magnetic_order": "none"}, "notes_on_the_results": {"notes": ["Spin–orbit coupling doesn't change the gap in r²SCAN on this structure, and so is taken not to change HSE06's.", "The remaining notes are on the crystal's structure and ground state.", "Its volume ends 8% smaller than in the measured structure from which it began. The calculation leaves out thermal and zero-point expansion."]}, "run_times": {"this_property": ["HSE06 single point with band energies (52 atoms, 18 k-points, bands at 8 k-points): 32 s on 16 vCPUs (Intel Xeon).", "r²SCAN single point, 2 runs (52 atoms): 5 s (24 k-points) and 12 s (120 k-points) on 16 vCPUs.", "r²SCAN single point with band energies, 2 runs (52 atoms, 24 k-points): 6 s (bands at 53 k-points) and 17 s (bands at 103 k-points) on 16 vCPUs.", "r²SCAN+SOC single point with band energies (52 atoms, 24 k-points, with a search for the band edges over many further k-points): 16 s on 16 vCPUs (Intel Xeon).", "Together these used 23 vCPU-minutes.", "Of these, the runs added for a study of the band edges with spin–orbit coupling (methods run: r²SCAN, r²SCAN+SOC) used 15 vCPU-minutes.", "A calculation may also rest on runs that weren't added for it."]}}